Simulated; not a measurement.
{"formula": "Nb6AlTe", "space_group": "Pm-3", "property": "electric field gradients and quadrupole couplings", "method": {"name": "r²SCAN", "program": "dft", "known_error": "In our tests on 74 crystals, 83 quadrupole couplings of various elements lay typically 10% from the measured ones, and within 25% four times in five, though small ones can be far off."}, "notes": ["The gradients are for atoms at rest. Vzz is the tensor's principal value of largest size. A coupling is the size of eQVzz/h, for the isotope's tabulated quadrupole moment Q (Stone, IAEA, INDC(NDS)-0833, 2021).", "Spin–orbit coupling is left out, which can move the gradients at and beside Te. In our tests it moved some heavy elements' by next to nothing, and Bi's in Bi₂Se₃ by over half."], "structure": {"cell": {"a": 5.229}, "sites": [["Nb", "6f", 0.2459, 0, 0.5], ["Al", "1a", 0, 0, 0], ["Te", "1b", 0.5, 0.5, 0.5]], "relaxed_in": "r²SCAN", "starting_structure": "a guess, made by putting other elements into another crystal's structure, and relaxing or resizing it with learned potentials"}, "values": {"sites": {"Nb": {"Vzz_1e21_V_per_m2": -9.23, "asymmetry": 0.53, "Vzz_axis": "along ⟨100⟩", "isotope": "93Nb", "quadrupole_coupling_size_MHz": 71.4, "highest_NQR_line_MHz": 11.6}, "Al": {"Vzz_1e21_V_per_m2": 0.0}, "Te": {"Vzz_1e21_V_per_m2": 0.0}}}, "ground_state": {"method": "r²SCAN", "program": "dft", "energy_above_hull_meV_per_atom": 0, "magnetic_order": "none"}, "notes_on_the_results": {"notes": ["By Löwdin's projections, Nb's d orbitals hold 4.44 electrons, and dxy + dx²−y² − (dxz + dyz)/2 − dz² is −0.03, with z along the axis of Vzz. These counts move charge from anions to cations, so they compare only between sites with like neighbours, and to about 0.03 electron. A positive imbalance makes Vzz more positive, but uneven p orbitals, which aren't counted, often outweigh it."]}, "run_times": {"this_property": ["r²SCAN single point with electric field gradients (8 atoms, 2,662 k-points): 9 s on 16 vCPUs (AMD EPYC).", "r²SCAN single point with electric field gradients (8 atoms, 1,372 k-points): 13 s on 4 vCPUs (AMD EPYC).", "r²SCAN single point (8 atoms, 686 k-points): 11 s on 4 vCPUs (AMD EPYC).", "Together these used 4.0 vCPU-minutes."]}}